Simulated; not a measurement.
{"formula": "BiNbO4", "space_group": "Pnna", "property": "a calculation that gave no result", "of": {"calculation": "a search for hops in a learned potential", "settings": {"ion": "O", "by": "vacancy"}}, "method": {"name": "a search for hops in a learned potential, for the crystal as relaxed in r²SCAN", "program": "UPET 0.3.1, and the DFT code"}, "notes": ["The remaining notes are on the crystal's structure and ground state.", "With spin–orbit coupling a gap in r²SCAN is usually too narrow, so it needn't be nearer the real one than the gap without."], "structure": {"cell": {"a": 5.71, "b": 11.728, "c": 5.016}, "sites": [["Bi", "4c", 0.25, 0, 0.2183], ["Nb", "4d", 0.6511, 0.25, 0.25], ["O", "8e", 0.0826, 0.0985, 0.914], ["O", "8e", 0.1429, 0.6943, 0.0041]], "relaxed_in": "r²SCAN", "starting_structure": "a measured one from the Crystallography Open Database"}, "ground_state": {"method": "r²SCAN", "program": "dft", "energy_above_hull_meV_per_atom": 0, "magnetic_order": "none"}, "notes_on_the_results": {"notes": ["No barrier is given for O by vacancies, since the search in the learned potential failed to reach the saddle of a hop that may decide the barrier, and a second search, in PET-OMat, gave no sound path either. So DFT had no sound path to calculate. The search ran in the learned potential PET-MAD, in a supercell of 48 atoms that repeats every 7.6 Å, with the crystal's lattice held. The vacancy and its saddles were then relaxed again in a cell of 288 atoms (16.1 Å), whose energies are given. The potential has no notion of charge. The vacancy is lowest at O2. It is 0.53 eV higher at O1. Energies are counted from the vacancy's lowest form. The vacancy's lowest hops are one from O2 to O2, of 2.86 Å along a, with its saddle at 0.62 eV (1.33 in the smaller cell); one from O2 to O2, of 2.86 Å in the bc plane, at 0.66 eV (1.33 in the smaller cell); one from O2 to O1, of 2.67 Å, at 0.71 eV (1.05 in the smaller cell); one from O2 to O1, of 2.85 Å, at 0.80 eV (1.34 in the smaller cell); one from O2 to O1, of 2.78 Å, at 0.81 eV (1.13 in the smaller cell). Of 16 candidate hops, 8 were followed to a saddle. As the potential relaxes them, without DFT, the hops that it followed to a saddle cross the crystal along a at 0.62 eV, which fails a check and may be far off. That figure doesn't count as a value. Halfway along, and roughly relaxed by the potential in the smaller cell, one hop whose saddle wasn't reached lies at 2.29 eV. The search broke down there, so that is no result. Its band had its highest image at 6.09 eV when given up, which is no result either. The search was then repeated with PET-OMat as the potential. As the potential relaxes them, without DFT, the hops that it followed to a saddle cross the crystal in the ac plane at 0.75 eV, which fails a check and may be far off. That figure doesn't count as a value. Halfway along, and roughly relaxed by the potential in the smaller cell, one hop whose saddle wasn't reached lies at 0.92 eV. The search broke down there, so that is no result. Its band had its highest image at 5.90 eV when given up, which is no result either. Every barrier, place, length and energy here, but the perfect crystal's, comes from structures that the learned potential relaxed and DFT didn't. Fixed settings of the search for hops, unless a run says otherwise: BFGS relaxes the defect's forms to 0.015 eV/Å or for 150 steps, whichever comes first. A band starts with 5 to 9 images between its ends, and has springs of 1 eV/Å² and the improved tangent. FIRE moves it to 0.3 eV/Å or for 25 steps, and then, with its top image climbing and looser limits for the others, to 0.04 eV/Å or for 80 steps. A band that passes a resting place is split there. A top image that hasn't settled is then moved on its own, by BFGS. A hop is given up if its ends relax to other places, if over 0.12 eV/Å is left on its top image, or if an atom jumps over 2.2 Å between images. In a larger cell BFGS relaxes each form and saddle to 0.01 eV/Å or for 110 steps, with a saddle kept from moving along its band. Any band still running 120 minutes into the search is stopped, and so is any relaxation at 180 minutes. Within one search, any second potential only recalculates the energies, with no atom moved, and its figures aren't given here.", "The remaining notes are on the crystal's structure and ground state.", "Without spin–orbit coupling, a wide gap in r²SCAN of an oxide of Bi is typically within about 10% of the measured edge of absorption."]}, "run_times": {"this_calculation": ["The learned potential PET-MAD, relaxations and nudged elastic bands for a vacancy's hops (47 atoms, at least 8 paths, minima and saddles relaxed again with 287 atoms): 9.7 min on 16 vCPUs (Intel Xeon).", "The learned potential PET-OMat, relaxations and nudged elastic bands for a vacancy's hops (47 atoms, at least 13 paths, minima and saddles relaxed again with 287 atoms): 14 min on 16 vCPUs (AMD EPYC).", "Together these used 6.4 vCPU-hours."]}}